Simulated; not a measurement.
{"step": "C2H5* → CH3* + CH2*", "face": "Rh(111)", "about": "Part of a network of reactions for the thermal atomic layer deposition of Rh on itself. The slab was cut from the crystal at rev-vdW-DF2's lattice (a = 3.811 Å), and is 6.6 Å thick, with its lowest 50% of atoms held. In rev-vdW-DF2's tests of this slab with Cl, CO and an adatom, a finer k-mesh than the energies' moved an energy of adsorption by up to 0.01 eV (0.6%), a wider cell (where the site was the same) by 0.04 eV (2.1%), and more held layers by 0.06 eV (3.0%), where the percentages are of those energies' mean size. The clean slab has no moment in rev-vdW-DF2, but r²SCAN+rVV10 has a magnetic state that is 3 meV an atom lower, which isn't used.", "method": "Plane-wave PAW DFT in our DFT code. rev-vdW-DF2 made the structures and vibrations, from starts that learned potentials proposed, and r²SCAN+rVV10, optB88-vdW and RPBE are single points on those structures. optB88-vdW is close kin to rev-vdW-DF2, so their agreement shows little, and RPBE has no dispersion, so it binds large fragments too weakly. A star marks what is adsorbed. Each fragment is alone in its cell on a clean face, where a film that grows is crowded and rough. Energies are electronic, with no zero-point energy unless they say so. The slab is Rh64, with its lowest 32 atoms held, in a cell of 1.01 nm² by 22.5 Å, with a dipole correction. Its k-mesh is 2×2 shifted for structures and 3×3 shifted for energies, which are extrapolated from a Gaussian smearing of 0.2 eV. Each energy had a search for lower electronic states. rev-vdW-DF2's also tested for a magnet, and the other methods have spin only where it found one. Wavenumbers are with the slab held still, so by the reduced mass the stretch of a bond to one of its atoms is too low, by up to about half where that atom is much the lighter. Reactants and products are each at their lowest found, and apart, from runs that aren't among those timed here. Atoms count as bonded within 1.22 times the sum of their covalent radii plus 0.1 Å, and hollows of different stacking aren't told apart.", "search": "The learned potential PET-MAD began 18 scans and 40 guesses with the bonds half made, and refined the lowest, which it also tried at 24 other places. Another learned potential climbed from 32 copies of the lowest tops. DFT tried 3 of the lowest paths, and a lower one may exist. Moves between sites and conformers are taken to be faster than the step. One calculator jumped between all these structures, which is the likely cause of any warning on its trajectory's energy.", "known_errors": ["Against 15 barriers of small molecules on Ru, Rh, Ir and NiAl, derived from measurements (three are those of functionals that match molecular beams, one of them RPBE), the mean absolute error was 0.41 eV (46% of the mean size) in rev-vdW-DF2, 0.50 (55%) in r²SCAN+rVV10, 0.35 (39%) in optB88-vdW and 0.16 (18%) in RPBE. On average rev-vdW-DF2 put the 7 from the gas 0.56 eV (77%) too low, the 5 splittings on the surface 0.29 eV (31%) too low and the 3 recombinations 0.28 eV (22%) too high. In rev-vdW-DF2, 29 differences between them of over 0.2 eV (0.87 on average) were 58% off, and 86% had the right sign. So rev-vdW-DF2 missed our pass mark (0.2 eV and 25%, with differences under 50% off and 85% right in sign). RPBE met it. Trends between faces are barely tested. No measured case had a halogen, a precursor or a large ligand, or was on Mo or a silicide.", "A random 162 steps were searched again on PET-MAD alone, about three times as hard and from another seed. In rev-vdW-DF2 its top was over 0.1 eV lower (about 14% of a typical barrier) in 24, and that much higher in 11. Only 10 of the lower ones were converged saddles that lead to the products, and those were at most 0.5 eV lower.", "As a test of the program alone, VASP made r²SCAN+rVV10 single points on the same structures for 1099 steps of smaller fragments without spin. Its barriers differed from our DFT code's by a mean 0.004 eV (0.6% of their mean size), and by at most 0.03."], "outcome": "The top is a saddle that was converged on DFT's forces, with a negative curvature along its mode. DFT relaxations from its two sides gave the structures before and after it. Those could stop at 0.05 eV/Å, so either may be a shelf and no true minimum.", "top_above_the_reactants_eV": {"rev-vdW-DF2": 0.98, "r²SCAN+rVV10": 0.97, "optB88-vdW": 1.12, "RPBE": 1.2, "range": "0.23 eV, 22% of their mean size (0.15 eV without RPBE)"}, "reaction_energy_eV": {"rev-vdW-DF2": 0.04, "r²SCAN+rVV10": -0.12, "optB88-vdW": 0.26, "RPBE": 0.4, "range": "0.52 eV, 254% of their mean size (0.38 eV without RPBE)", "signs": "differ"}, "rates": {"about": "By transition-state theory, at kT/h over the highest in free energy of the top and the two sides, with no tunnelling, diffusion or count of equivalent paths. Where two fragments meet, a constant is per site, and is to be multiplied by both coverages. The adsorbate's atoms vibrate harmonically on a rigid slab, with imaginary modes and those under 50 cm⁻¹ raised to that, which understates the entropy of what is loosely bound.", "°C": [200, 300, 400], "forward": {"rev-vdW-DF2_zero_point_change_to_the_top_eV": -0.13, "rev-vdW-DF2_prefactor_over_the_top_at_300_°C_per_s": "3.0e+12", "log10_rate_constant_per_s": {"rev-vdW-DF2": [3.4, 5.0, 6.2], "r²SCAN+rVV10": [3.5, 5.2, 6.3], "optB88-vdW": [1.8, 3.8, 5.1], "RPBE": [1.0, 3.1, 4.5], "range": [2.5, 2.1, 1.8], "range_without_RPBE": [1.7, 1.4, 1.2]}}, "backward": {"rev-vdW-DF2_zero_point_change_to_the_top_eV": 0.08, "rev-vdW-DF2_prefactor_over_the_top_at_300_°C_per_s": "2.9e+13", "log10_rate_constant_per_s": {"rev-vdW-DF2": [2.5, 4.5, 5.8], "r²SCAN+rVV10": [1.0, 3.2, 4.7], "optB88-vdW": [3.4, 5.2, 6.4], "RPBE": [4.0, 5.7, 6.8], "range": [3.0, 2.5, 2.1], "range_without_RPBE": [2.4, 2.0, 1.7]}}}, "in_rev-vdW-DF2": {"apart": {"C2H5*": "C to 1 Rh", "CH2*": "C to 3 Rh; H to 1 Rh", "CH3*": "C to 3 Rh"}, "along_the_path": {"before": {"eV_against_the_top_on_the_structures_mesh": -0.9, "parting_C1–C4_Å": 1.52, "bonded": "C to 2 Rh; H to 1 Rh"}, "top": {"eV_against_the_top_on_the_structures_mesh": 0.0, "parting_C1–C4_Å": 1.99, "bonded": "C to 3 Rh; C to 1 Rh"}, "after": {"eV_against_the_top_on_the_structures_mesh": -0.77, "parting_C1–C4_Å": 2.91, "bonded": "C to 3 Rh; H to 1 Rh (×2); C to 2 Rh"}}, "at_the_top": {"bonds_to_the_slab_Å": {"C1–Rh(s)": [2.04, 2.19, 2.19], "C4–Rh(s)": [2.24]}, "own_bonds_Å": {"C1–H2": 1.12, "C1–H3": 1.12, "C4–H5": 1.09, "C4–H6": 1.09, "C4–H7": 1.11}, "bader_charge_e": -0.2, "bader_charges_e": {"C1": -0.31, "H2": 0.06, "H3": 0.06, "C4": -0.14, "H5": 0.04, "H6": 0.04, "H7": 0.05}, "work_function_eV": {"clean": 5.43, "with_it": 4.8}, "d_band_centre_of_the_bonded_atoms_when_clean_eV": -1.77, "largest_move_of_a_slab_atom_Å": 0.21, "wavenumbers_cm-1": "485i 86 92 196 239 336 346 481 698 819 853 947 1172 1259 1369 1373 2713 2740 2799 3005 3085", "structure_Å": "C1 0.00 0.00 1.54; H2 0.09 0.98 2.09; H3 -0.80 -0.57 2.08; C4 1.54 -0.89 2.43; H5 1.82 0.00 3.00; H6 0.91 -1.59 3.00; H7 2.47 -1.43 2.15; Rh(s) -1.40 -0.76 0.04; Rh(s) 1.34 -0.77 0.21; Rh(s) -0.04 1.59 0.04"}}, "run_times": ["a search for a fragment's poses with the learned potential PET-MAD (71 atoms): 127 s on 16 vCPUs (AMD EPYC).", "a search for a step's saddles with the learned potential PET-MAD (71 atoms): 1,468 s on 16 vCPUs (AMD EPYC).", "rev-vdW-DF2 search for a saddle and its ends in our DFT code, with the learned potential PET-MAD choosing the steps, 2 runs (71 atoms): 380 to 518 s each on 16 vCPUs (AMD EPYC).", "rev-vdW-DF2 relaxation of a slab in our DFT code (64 atoms): 27 s on 16 vCPUs (AMD EPYC).", "rev-vdW-DF2 single point on a slab in our DFT code, with a search for lower electronic states, 3 runs (64 to 71 atoms): 21 to 254 s each on 16 vCPUs (AMD EPYC).", "r²SCAN+rVV10 single point on a slab in our DFT code, with a search for lower electronic states, 2 runs (64 to 71 atoms): 103 to 123 s each on 16 vCPUs (AMD EPYC).", "optB88-vdW single point on a slab in our DFT code, with a search for lower electronic states, 2 runs (64 to 71 atoms): 43 to 69 s each on 16 vCPUs (AMD EPYC, Intel Xeon).", "RPBE single point on a slab in our DFT code, with a search for lower electronic states, 2 runs (64 to 71 atoms): 26 to 30 s each on 16 vCPUs (AMD EPYC).", "searches for saddles and their ends with a learned potential, and not DFT (71 atoms): 9 s on one shared H100.", "rev-vdW-DF2 force constants of an adsorbate by finite differences in our DFT code, 2 runs (71 atoms): 189 to 271 s each on 16 vCPUs (AMD EPYC)."]}